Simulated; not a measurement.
{"formula": "CaCl2", "space_group": "P4_2/mnm", "property": "relaxed structure and ground state", "method": {"name": "B3LYP", "program": "dft", "in_general": "The crystal is relaxed with density functional theory in a plane-wave PAW code, using B3LYP, a hybrid functional that was fitted to molecules, with a fifth of exact exchange, with spin. DFT starts from a learned potential's guess (PET-MAD or PET-OMat) where that lies near the starting structure, and from the starting structure too where the guess goes far. A few collinear magnetic orders are tried wherever a moment survives, and the relaxation keeps the starting symmetry unless such an order lowers it. All this is at 0 K, for perfectly ordered crystals, without zero-point energy, spin–orbit coupling, a Hubbard U or long-range dispersion forces. Here r²SCAN relaxes each crystal first and searches its magnetic orders. B3LYP then relaxes it again on a coarser k-mesh, and its energy is corrected to the usual mesh by the change that r²SCAN shows between the two. In HSE06, where we tested it, that leaves an error of about 2 meV per atom in an insulator, and up to 20 in a metal. Where both functionals give a crystal no moments and a gap of over 0.15 eV, and r²SCAN shows that the coarser mesh displaces its structure, that is corrected in the same way."}, "structure": {"cell": {"a": 6.497, "c": 4.216}, "sites": [["Ca", "2a", 0, 0, 0], ["Cl", "4f", 0.3036, 0.3036, 0]], "relaxed_in": "B3LYP", "starting_structure": "a measured one from the Crystallography Open Database", "before_relaxation": {"space_group": "Pnnm", "cell": {"a": 6.24, "b": 6.43, "c": 4.2}, "sites": [["Ca", "2a", 0, 0, 0], ["Cl", "4g", 0.275, 0.325, 0]]}}, "values": {"volume_Å3_per_atom": 29.66, "density_g_per_cm3": 2.07, "formation_energy_eV_per_atom": -2.695, "band_gap_eV": 7.05, "least_direct_gap_eV": 7.05, "magnetic_order": "none"}, "measured": ["Measured at an unlisted temperature, in space group Pnnm: a = 6.240 Å, b = 6.430 Å and c = 4.200 Å (Zeitschrift für Kristallographie 90, 374, 1935; COD 1011280). Cells that old were often given in kX units, and so may be 0.2% too short. The relaxed volume is 5.6% larger. The relaxed crystal is more symmetric than the measured one: its cell's shape differs by strains of up to 2.2%, and its atoms are displaced by up to 0.23 Å."], "notes_on_the_results": {"notes": ["Relaxed CaCl₂: space group P4_2/mnm, 6 atoms in the primitive cell, 29.66 Å³ per atom, 2.07 g/cm³", "The crystal began in space group Pnnm with 6 atoms in the primitive cell, and ended within 0.03 Å of this higher symmetry.", "Neighbours: Ca has 6 Cl (4 at 2.77 and 2 at 2.79 Å) [CaCl₆ octahedron, angles 81 to 99°]. Cl has 3 Ca (2 at 2.77 and 1 at 2.79 Å).", "Formation energy: −2.695 eV per atom, from fcc Ca (space group Fm-3m) and Cl₂ molecules.", "Magnetism: no moments.", "r²SCAN had relaxed the crystal to 28.09 Å³ per atom.", "Band gap (B3LYP): 7.05 eV, direct, at Γ. On this structure r²SCAN's gap is 5.91 eV, and direct."]}, "run_times": {"this_calculation": ["r²SCAN single point, 4 runs (6 atoms): from 2 s (16 k-points) to 7 s (224 k-points) on 4 vCPUs, summing to 19 s.", "r²SCAN relaxation (6 atoms, 54 k-points, 5 steps): 7 s on 4 vCPUs (Intel Xeon).", "B3LYP relaxation (6 atoms, 16 k-points, 8 steps): 25 s on 16 vCPUs (AMD EPYC).", "r²SCAN single point with band energies, 2 runs (6 atoms, 54 k-points): 5 s (bands at 14 k-points) and 10 s (bands at 93 k-points) on 4 vCPUs (Intel Xeon).", "B3LYP single point with band energies (6 atoms, 45 k-points, bands at 4 k-points): 7 s on 16 vCPUs (AMD EPYC).", "Together these used 11 vCPU-minutes."]}}